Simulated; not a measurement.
{"formula": "Na2ZnGe", "space_group": "Cmcm", "property": "orbital make-up of the electronic states", "method": {"name": "r²SCAN, with Löwdin's projections of the states", "program": "our DFT code", "known_error": "In our tests on 61 crystals, our DFT code and VASP agreed within 0.05 eV on a centre and 1 point on a share nine times in ten, but another choice of orbitals often changes a share by 10 to 60% of itself, and typically moves a centre by 0.1 eV, or by 0.3 for an early metal's d and 0.7 for a metal's p."}, "notes": ["Our DFT code projects the states on free atoms' orbitals, made orthogonal by Löwdin's method, and our own script averages over energy, so counts and shares are approximate.", "A shell's centre is the mean energy of the middle 80% of its filled states, over all its element's atoms, and its marks are the means around their 10% and 90% points. Its count includes its share of the bonds, so a formally empty shell has one too.", "In our tests against measurement (in arXiv:1505.05245 and arXiv:2007.11150), r²SCAN put the d states of Zn and Cd 1.6 to 3.2 eV too high.", "Energies are from the Fermi level, and states are counted down to −17 eV. A shell may have gaps between its marks, so its centre is a mean and needn't be a level. Weight in a distant band can pull a mark far out, and the centre too.", "Densities of states are of both spins, and are converged to about 5%, except beside narrow peaks and in dips. Those at the Fermi level are averaged over about 0.1 eV, so beside a steep edge they take in its tail."], "caution": "Some of these results are doubtful; see the notes after them.", "values": {"filled_shells": {"Zn 3d": {"electrons_per_atom": 10.0, "centre_eV": -7.5, "lower_mark_eV": -7.9, "upper_mark_eV": -7.2}, "Ge 4s": {"electrons_per_atom": 1.7, "centre_eV": -7.94, "lower_mark_eV": -9.6, "upper_mark_eV": -3.8}, "Ge 4p": {"electrons_per_atom": 4.0, "centre_eV": -1.73, "lower_mark_eV": -4.1, "upper_mark_eV": -0.7}}, "states_at_the_fermi_level_per_eV_per_atom": 0.059, "mean_states_per_eV_per_atom_in_ranges_from_the_fermi_level": {"−1.5 to 0 eV": 0.41, "−0.3 to 0 eV": 0.045, "0 to 0.3 eV": 0.095, "0 to 1.5 eV": 0.17}, "shares_at_the_fermi_level_percent": {"Ge 4p": 44, "Ge 4s": 1, "Zn 3d": 1, "the rest": 55}, "states_at_the_fermi_level_per_eV_per_atom_of_its_element": {"Zn 3d": 0.001, "Ge 4s": 0.003, "Ge 4p": 0.1}}, "structure": {"cell": {"a": 9.146, "b": 7.387, "c": 5.43}, "sites": [["Na", "8g", 0.1743, 0.3579, 0.25], ["Zn", "4a", 0, 0, 0], ["Ge", "4c", 0, 0.7316, 0.25]], "relaxed_in": "r²SCAN", "starting_structure": "a measured one from the Crystallography Open Database"}, "ground_state": {"method": "r²SCAN", "program": "our DFT code", "energy_above_hull_meV_per_atom": 0, "magnetic_order": "none"}, "notes_on_the_results": {"notes": ["Within 1.5 eV of the Fermi level the density of states, per eV and atom and averaged over about 0.1 eV, is highest (0.83) at −0.85 eV. It stays above half of that from −1.83 to −0.58 eV, which reaches beyond those 1.5 eV. Within 1.5 eV of the Fermi level it is lowest (0.039) at −0.10 eV.", "The rest of the states lies in shells that aren't named, such as most elements' outer s, or in no orbital, as between the atoms. At the Fermi level it is so large that the named shells are a poor description. Most metals' empty p shells aren't projected on, so their neighbours' counts and shares take in part of that weight.", "The remaining notes are on the crystal's structure and ground state.", "Learned potentials relaxed some other structures of this formula and put them higher, and DFT didn't calculate them, so one may still be lower."]}, "run_times": {"this_property": ["Our DFT code, r²SCAN single point with density of states (8 atoms, 252 k-points, 12×12×12 k-mesh for the density of states): 15 s on 16 vCPUs (AMD EPYC)."]}}